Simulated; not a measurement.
{"formula": "Tl3Cd2UTe6", "space_group": "C2/m", "property": "orbital make-up of the electronic states", "method": {"name": "r²SCAN+rVV10, with Löwdin's projections of the states", "program": "our DFT code", "known_error": "In our tests on 61 crystals, our DFT code and VASP agreed within 0.05 eV on a centre and 1 point on a share nine times in ten, but another choice of orbitals often changes a share by 10 to 60% of itself, and typically moves a centre by 0.1 eV, or by 0.3 for an early metal's d and 0.7 for a metal's p."}, "notes": ["Our DFT code projects the states on free atoms' orbitals, made orthogonal by Löwdin's method, and our own script averages over energy, so counts and shares are approximate.", "A shell's centre is the mean energy of the middle 80% of its filled states, over all its element's atoms, and its marks are the means around their 10% and 90% points. Its count includes its share of the bonds, so a formally empty shell has one too.", "In our tests against measurement (in arXiv:1505.05245 and arXiv:2007.11150), r²SCAN put the d states of Zn and Cd 1.6 to 3.2 eV too high.", "Energies are from the valence-band top, and states are counted down to −12 eV, or −17 for Tl 6s, Tl 6p, Cd 4d, U 6d, Te 5s and Te 5p. A shell may have gaps between its marks, so its centre is a mean and needn't be a level. Weight in a distant band can pull a mark far out, and the centre too.", "In reality the 5f states of U are much changed by spin–orbit coupling and by correlation, which are left out, so their figures are only a rough guide.", "The shares of the highest filled and the lowest empty state are means over any states that are degenerate with them. Those within 0.3 eV can differ, since a flatter band nearby can outweigh that state.", "The rest of the states lies in shells that aren't named, such as most elements' outer s, or in no orbital, as between the atoms. Most metals' empty p shells aren't projected on, so their neighbours' counts and shares take in part of that weight.", "The d shell of U is wide enough to take in part of the neighbours' states, so its weight in the filled states can be too high.", "These states are calculated without spin–orbit coupling, which would split Te 5p and Tl 6p.", "The remaining notes are on the crystal's structure and ground state.", "A partly filled 5f shell has several states in r²SCAN, and a calculation can end in one that is up to 0.1 eV per atom above the lowest, with another gap and another ranking of the magnetic orders.", "The ground state's moments on uranium are the spins alone, without the orbital moments that spin–orbit coupling brings. The real moments on uranium, and their order, may be quite different, or they may vanish.", "r²SCAN+rVV10 can choose the wrong magnetic order, or give one to a crystal that really has none."], "caution": "The crystal's structure or ground state is in some doubt; see the notes after the results.", "values": {"filled_shells": {"Tl 6s": {"electrons_per_atom": 1.9, "centre_eV": -4.7, "lower_mark_eV": -6.2, "upper_mark_eV": -0.8}, "Tl 6p": {"electrons_per_atom": 1.1, "centre_eV": null, "lower_mark_eV": null, "upper_mark_eV": -0.9}, "Cd 4d": {"electrons_per_atom": 10.0, "centre_eV": -8.52, "lower_mark_eV": -8.7, "upper_mark_eV": -8.3}, "U 6d": {"electrons_per_atom": 2.6, "centre_eV": null, "lower_mark_eV": null, "upper_mark_eV": -0.9}, "U 5f": {"electrons_per_atom": 2.9, "centre_eV": -0.77, "lower_mark_eV": -1.7, "upper_mark_eV": -0.3}, "Te 5s": {"electrons_per_atom": 1.8, "centre_eV": -10.57, "lower_mark_eV": -11.4, "upper_mark_eV": -7.7}, "Te 5p": {"electrons_per_atom": 4.5, "centre_eV": -1.93, "lower_mark_eV": -4.4, "upper_mark_eV": -0.5}}, "shares_within_0.3_eV_of_the_valence_band_top_percent": {"Te 5p": 60, "U 5f": 19, "Tl 6s": 12, "U 6d": 3, "Tl 6p": 2, "Cd 4d": 1, "Te 5s": 1, "the rest": 2}, "shares_within_0.3_eV_of_the_conduction_band_bottom_percent": {"U 5f": 59, "Te 5p": 28, "Tl 6p": 4, "Tl 6s": 3, "Te 5s": 1, "U 6d": 1, "the rest": 3}, "shares_of_the_highest_filled_state_percent": {"Te 5p": 46, "U 5f": 38, "Tl 6s": 12, "Te 5s": 1, "Cd 4d": 1, "Tl 6p": 1, "the rest": 1}, "shares_of_the_lowest_empty_state_percent": {"U 5f": 59, "Te 5p": 25, "Tl 6p": 8, "Tl 6s": 2, "Te 5s": 1, "U 6d": 1, "the rest": 4}}, "structure": {"cell": {"a": 7.467, "b": 12.993, "c": 8.409, "beta": 106.96}, "sites": [["Tl", "2a", 0, 0, 0], ["Tl", "4g", 0, 0.3335, 0], ["Cd", "4h", 0, 0.1667, 0.5], ["U", "2d", 0, 0.5, 0.5], ["Te", "4i", 0.2444, 0, 0.7197], ["Te", "8j", 0.2377, 0.3355, 0.7143]], "relaxed_in": "r²SCAN+rVV10", "starting_structure": "a calculated one from the Alexandria database"}, "ground_state": {"method": "r²SCAN+rVV10", "program": "our DFT code", "energy_above_hull_meV_per_atom": 48, "magnetic_order": "antiferromagnetic"}, "notes_on_the_results": {"notes": ["Part of Tl 6p lies far down, among the s bands, which pull its lower mark down to −10.8 eV, and can pull its centre too, which comes out at −3.95 eV, so neither is given as a value.", "Part of U 6d lies far down, among the s bands, which pull its lower mark down to −10.6 eV, and can pull its centre too, which comes out at −3.42 eV, so neither is given as a value.", "The remaining notes are on the crystal's structure and ground state.", "The ground state's band edges weren't searched for again with spin–orbit coupling, so its gap with that may be too wide.", "In r²SCAN+rVV10, a gap as narrow as this crystal's is often half the real one, or less."]}, "run_times": {"this_property": ["Our DFT code, r²SCAN+rVV10 single point with density of states (24 atoms, 75 k-points, 324-point k-mesh for the density of states, spin-polarised): 9.3 min on 16 vCPUs (Intel Xeon)."]}}